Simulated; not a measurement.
{"formula": "InNbO4", "space_group": "P2/c", "property": "Seebeck coefficient against doping and temperature", "of": {"carriers": "electrons"}, "method": {"name": "Boltzmann equation at a constant relaxation time, on r²SCAN's bands with spin–orbit coupling", "program": "The DFT code and BoltzTraP2 26.3.1", "known_error": "In our only tests with gaps over 1 eV in r²SCAN, on three oxides and TiCoSb, whose gaps reach 2.2 eV, it fell short of all 14 measured coefficients, typically by a third."}, "notes": ["BoltzTraP2 interpolated the bands from 383 k-points that symmetry leaves distinct, and misses further points near the edges by about 2 meV.", "Each mass is that of one parabolic band with as many electrons and the same conductivity or Seebeck coefficient.", "The values without an axis are for grains of all orientations side by side. In so low a symmetry the axes are the conductivity's principal ones, which are found anew at each doping and temperature.", "While one sign of carrier conducts, the coefficient depends on how the relaxation time changes with energy, and not on its length. The second set of values has scattering in proportion to the density of states, which in doped crystals missed measurements by more, nearly always falling short, and sometimes had the wrong sign.", "Doping only moves the Fermi level in the static crystal's bands, which is crude at 10²¹ per cm³. Phonon drag and polarons are left out, and whether the crystal can be so doped or so heated isn't calculated.", "The remaining notes are on the crystal's structure and ground state.", "In a wide-gap oxide of Ti, V, Nb, Ta, Mo or W, the gap in r²SCAN is typically 0 to 15% below the measured edge of absorption, by our tests."], "caution": "Some of these results are doubtful; see the notes after them.", "values": {"net_doping_per_cm3": [1e+18, 1e+19, 1e+20, 1e+21], "seebeck_coefficient_microvolt_per_K": {"300 K": [-666, -468, -278, -113], "600 K": [-760, -562, -364, -176], "900 K": [-805, -607, -409, -215]}, "seebeck_coefficient_with_scattering_by_density_of_states_microvolt_per_K": {"300 K": [-558, -361, -178, -70], "600 K": [-688, -490, -296, -129], "900 K": [-752, -554, -357, -172]}, "seebeck_coefficient_by_axis_microvolt_per_K": {"best conducting": {"300 K": [-665, -468, -282, -121], "600 K": [-770, -572, -375, -184], "900 K": [-813, -615, -417, -222]}, "second": {"300 K": [-679, -481, -285, -114], "600 K": [-761, -563, -366, -180], "900 K": [-810, -612, -414, -220]}, "third": {"300 K": [-650, -453, -263, -99], "600 K": [-736, -537, -340, -149], "900 K": [-778, -580, -382, -187]}}, "conductivity_over_relaxation_time_1e18_per_ohm_m_s": {"300 K": [0.017, 0.17, 1.6, 14], "600 K": [0.013, 0.13, 1.3, 12], "900 K": [0.011, 0.11, 1.1, 9.9]}, "conductivity_over_relaxation_time_by_axis_1e18_per_ohm_m_s": {"best conducting": {"300 K": [0.022, 0.22, 2.1, 19], "600 K": [0.018, 0.18, 1.8, 16], "900 K": [0.015, 0.15, 1.5, 15]}, "second": {"300 K": [0.016, 0.16, 1.6, 13], "600 K": [0.013, 0.13, 1.2, 11], "900 K": [0.011, 0.11, 1.1, 9.9]}, "third": {"300 K": [0.013, 0.13, 1.2, 9.2], "600 K": [0.0085, 0.085, 0.83, 6.9], "900 K": [0.0062, 0.062, 0.61, 5.4]}}, "fermi_level_above_the_conduction_band_bottom_eV": {"300 K": [-0.13, -0.07, 0.0, 0.08], "600 K": [-0.33, -0.21, -0.09, 0.05], "900 K": [-0.55, -0.37, -0.19, 0.0]}, "conductivity_mass_in_electron_masses": {"300 K": [1.6, 1.7, 1.7, 2.1], "600 K": [2.2, 2.2, 2.2, 2.4], "900 K": [2.6, 2.6, 2.6, 2.8]}, "seebeck_mass_in_electron_masses": {"300 K": [3.8, 3.8, 4.0, 4.2], "600 K": [3.9, 3.9, 3.9, 3.9], "900 K": [3.7, 3.7, 3.7, 3.6]}, "highest_power_factor_over_relaxation_time_1e10_W_per_m_K2_s": {"300 K": 19, "600 K": 36, "900 K": 46}, "doping_at_that_power_factor_per_cm3": {"300 K": 6e+20, "600 K": 1e+21, "900 K": 1e+21}, "seebeck_coefficient_at_that_power_factor_microvolt_per_K": {"300 K": -152, "600 K": -176, "900 K": -215}, "gap_of_these_bands_eV": 3.77}, "structure": {"cell": {"a": 4.859, "b": 5.797, "c": 5.153, "beta": 91.02}, "sites": [["In", "2e", 0, 0.1812, 0.25], ["Nb", "2f", 0.5, 0.6783, 0.25], ["O", "4g", 0.2404, 0.1188, 0.5985], ["O", "4g", 0.2851, 0.3974, 0.0615]], "relaxed_in": "r²SCAN", "starting_structure": "a measured one from the Crystallography Open Database"}, "ground_state": {"method": "r²SCAN", "program": "dft", "energy_above_hull_meV_per_atom": 0, "magnetic_order": "none"}, "notes_on_the_results": {"notes": ["The bands have a gap of 3.77 eV, against a gap of 3.77 eV without spin–orbit coupling.", "Within 0.3 eV of their bottom, the conduction bands have minima at a point near k = (0.15, 0, 0.47) (2 valleys) and at the zone-boundary point k = (0, 0.5, 0) (one valley, 0.04 eV higher). Here k is in the reciprocal axes of the conventional cell. Valleys with a barrier of under 15 meV between them count as one.", "The highest power factor is sought among the dopings of 10¹⁷ to 10²¹ per cm³ that give the coefficient the carriers' own sign, and leave the Fermi level within 0.5 eV of the gap. At 600 and 900 K it is still rising at one of those limits."]}, "run_times": {"this_property": ["r²SCAN+SOC single point with band energies, 4 runs (12 atoms, 72 k-points): from 9 s (bands at 5 k-points) to 68 s (bands at 296 k-points) on 16 vCPUs (AMD EPYC), summing to 2.3 min.", "BoltzTraP2, band interpolation and Boltzmann transport (12 atoms, 15 bands, 383 irreducible k-points): 31 s on 4 vCPUs (Intel Xeon).", "BoltzTraP2, band interpolation and search for valleys (12 atoms, 15 bands, 383 irreducible k-points): 21 s on 4 vCPUs (Intel Xeon).", "Together these used 41 vCPU-minutes."]}}